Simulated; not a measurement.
{"formula": "NpHfS4", "space_group": "C2/m", "property": "effective masses", "method": {"name": "r²SCAN+rVV10 without spin–orbit coupling or phonons, as the bare bands' conductivity masses, averaged over each edge's carriers at 300 K", "program": "The DFT code and BoltzTraP2 26.3.1"}, "notes": ["The layers lie in the bc plane.", "A carrier's mass is the harmonic mean over directions.", "The distance to the next band is the least at one k-point, among the states within 0.1 eV of the edge.", "The masses are averaged over magnetic domains.", "The moments are held in their order, which a real crystal may have lost at 300 K. Another order, even of nearly the same energy, can halve or double a heavy mass.", "In reality an actinide's 5f bands are much changed by spin–orbit coupling and by correlation, which are left out, so the figures for any edge that is made of them are only a rough guide.", "The remaining notes are on the crystal's structure and ground state.", "A partly filled 5f shell has several states in r²SCAN, and a calculation can end in one that is up to 0.1 eV per atom above the lowest, with another gap and another ranking of the magnetic orders.", "The ground state's moments on neptunium are the spins alone, without the orbital moments that spin–orbit coupling brings. The real moments on neptunium, and their order, may be quite different, or they may vanish.", "r²SCAN puts the filled 5f levels of neptunium too high and the empty ones too low, so the real gap may be much wider than r²SCAN's.", "r²SCAN+rVV10 can choose the wrong magnetic order, or give one to a crystal that really has none."], "caution": "Some of these results are doubtful; see the notes after them.", "values": {"electron_mass_mₑ": 4.1, "electron_masses_by_direction_mₑ": {"at 5° from c": 2.6, "along b": 4.1, "at 5° from the normal to the bc plane": 9.7}, "electron_mass_within_layers_mₑ": 3.2, "electron_density_of_states_mass_mₑ": 4.3, "effective_density_of_conduction_states_at_300_K_per_cm3": 2.3e+20, "distance_to_the_next_conduction_band_of_its_spin_eV": 0.01, "hole_mass_mₑ": 4.5, "hole_masses_by_direction_mₑ": {"at 10° from c": 2.4, "along b": 6.0, "at 10° from the normal to the bc plane": 12}, "hole_mass_within_layers_mₑ": 3.5, "hole_density_of_states_mass_mₑ": 9.7, "effective_density_of_valence_states_at_300_K_per_cm3": 7.5e+20, "distance_to_the_next_valence_band_of_its_spin_eV": 0.01}, "structure": {"cell": {"a": 11.92, "b": 3.827, "c": 6.67, "beta": 101.36}, "sites": [["Np", "2a", 0, 0, 0], ["Hf", "2d", 0, 0.5, 0.5], ["S", "4i", 0.1183, 0, 0.3873], ["S", "4i", 0.3785, 0, 0.1435]], "relaxed_in": "r²SCAN+rVV10", "starting_structure": "a calculated one from the Alexandria database"}, "ground_state": {"method": "r²SCAN+rVV10", "program": "dft", "energy_above_hull_meV_per_atom": 86, "magnetic_order": "antiferromagnetic", "kind_of_order_is_decided_in_this_method": false}, "notes_on_the_results": {"notes": ["The gap of these bands, 1.23 eV, is well under HSE06's, 2.33, so their edges may be other states than the real ones, or have other shapes.", "The magnetic cell is twice as large as the crystal's primitive cell. That folds the bands, so the next band can be the same one, brought from another wavevector.", "The remaining notes are on the crystal's structure and ground state.", "The magnetic order is undecided, since the states that were compared may fill their orbitals differently.", "An earlier run with moments ended about 19 meV per atom below the ground state that is given, in a state of the electrons that the final runs didn't find again. So the crystal's energy is probably too high by about that, and the differences between its magnetic orders are in doubt."], "on_the_method": {"known_error": "We have no test on magnets or on bands as narrow as its electrons' and holes', whose masses depend strongly on the functional, and whose real carriers often hop as small polarons."}}, "run_times": {"this_property": ["r²SCAN+rVV10 single point with band energies, 6 runs (12 atoms, 144 k-points, spin-polarised): from 3.8 min (bands at 320 k-points) to 6.2 min (bands at 303 k-points) on 16 vCPUs (Intel Xeon), summing to 29 min.", "BoltzTraP2, band interpolation and Boltzmann transport (12 atoms, 14 bands, 529 irreducible k-points): 11 s on 4 vCPUs (AMD EPYC).", "Together these used 7.8 vCPU-hours."]}}